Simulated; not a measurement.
{"formula": "Rb2CdCl4", "space_group": "I4/mmm", "property": "point defect", "of": {"defect": "Co on Cd's site"}, "method": {"name": "r²SCAN+rVV10 supercell at one k-point, searched from several starting structures in PBEsol, corrected for its size, and set against HSE06's band edges", "program": "VASP 6.6.1, with our DFT code for the band edges and the permittivity, and pydefect 0.10.1 for the correction", "known_error": "Twenty-nine levels of Ti to Cu, nearly all in tetrahedral semiconductors, were 0.2 eV from measured ones on average, but both in gaps of over 3.5 eV were 0.8 too high; formation energies were 0.5 eV off for Schottky and Frenkel pairs, nearly all in halides, and a like calculation of neutral oxygen vacancies was 0.8 eV off."}, "notes": ["Charges from +3 to −1 were calculated, in a supercell of 56 atoms whose images lie 10.3 Å apart. There, at one mean-value k-point, away from Γ, VASP relaxed 26 defect structures with PBEsol, and then, with r²SCAN+rVV10, the best at each charge that the defect held. A relaxation stops, often at its first step in the second functional, once it is predicted to gain under 4 meV more in the first or 8 meV in the second, and that gain is counted. One that runs out of steps may have up to 50 meV left. The size correction (after Kumagai and Oba) uses a static permittivity of 5.1 to 11.2 by axis.", "Only the nearest neighbours are listed, so longer bonds may be left out.", "The remaining notes are on the crystal's structure and ground state.", "The gap of a halide in r²SCAN+rVV10 is typically 25 to 35% too narrow, by our tests."], "caution": "Some of these results are doubtful; see the notes after them.", "values": {"stable_charges": null, "transition_levels": null, "formation_energy_with_fermi_level_at_valence_band_top_eV": null, "formation_energy_with_fermi_level_in_mid_gap_eV": null}, "structure": {"cell": {"a": 5.17, "c": 16.116}, "sites": [["Rb", "4e", 0, 0, 0.3605], ["Cd", "2a", 0, 0, 0], ["Cl", "4c", 0, 0.5, 0], ["Cl", "4e", 0, 0, 0.1613]], "relaxed_in": "r²SCAN+rVV10", "starting_structure": "a calculated one from the Materials Project"}, "ground_state": {"method": "r²SCAN+rVV10", "program": "our DFT code", "energy_above_hull_meV_per_atom": 16, "magnetic_order": "none"}, "notes_on_the_results": {"notes": ["The band edges are HSE06's, by our DFT code, 4.6 eV apart. Aligned by the mean electrostatic potential, HSE06's valence-band top lies 0.51 eV below r²SCAN+rVV10's, and its conduction-band bottom 0.25 eV above r²SCAN+rVV10's, whose gap is 3.82 eV with the supercell's settings. Unless it is said below, a deep level stays put while those edges move, so its depth changes by that edge's shift.", "The defect's levels aren't settled, since at a charge of +3 and −1 a run didn't finish or didn't settle.", "The study goes on without counting those runs of the defect, so none of the numbers below is settled. That leaves no calculated state at a charge of +3 and −1, though one there may be stable. It may lie far lower, so any formation energy below may be far too high, and any charge beyond those that were calculated is a guess. As the Fermi level rises through the gap, the defect's charge goes from +2 to +1, then 0. (+2/+1) lies 0.38 eV above the valence-band top and 4.21 eV below the conduction-band bottom. (+1/0) lies 1.07 eV above the valence-band top and 3.51 eV below the conduction-band bottom. But one of the defect's orbitals is on the border between those that move with their band edge and those that don't, which leaves its level (+2/+1) unsettled.", "At a charge of +1, it has 6 Cl at 2.28 Å, where Cd had 6 Cl at 2.59 Å. At a charge of 0, with three unpaired electrons and 91% of the atoms' spin on one Co, it has 6 Cl at 2.46 Å, where Cd had 6 Cl at 2.59 Å. At a charge of +2, with one unpaired electron and 45% of the atoms' spin on one Co, it has 6 Cl at 2.24 to 2.28 Å, where Cd had 6 Cl at 2.59 Å.", "Formation energy, not settled: 0.01 eV with the Fermi level in mid-gap (−1.43 eV at the valence-band top and 0.01 eV at the conduction-band bottom), under the conditions of growth that favour the defect most, with chemical potentials, counted from the elements at 0 K, of −1.07 eV for Co and −2.12 eV for Cd, in equilibrium with solid Rb₄CdCl₆ from the Materials Project, solid RbCdCl₃ from the Materials Project and solid Rb₃CoCl₅ from the Materials Project. Where the energy is below zero, the defect would form until it had moved the Fermi level. These energies put the crystal 16 meV per atom above its competing phases of other formulas, which is within the functional's error, so it is taken as level with them, which narrows the chemical potentials' range or fixes them.", "At a charge of +2 the defect can capture an electron from the conduction-band bottom, which frees 4.21 eV. Its luminescence isn't settled, since its level (+2/+1) turns on whether one of its orbitals moves with a band edge, which is in doubt, so these numbers are only for information. The atoms then move, by 2.2 amu^½ Å in mass-weighted distance, and give 0.28 eV to phonons, so the emission peaks at 3.93 eV. Of that relaxation, 0.21 eV is the correction for the cell's size, mostly for the ions' polarisation beyond it. The motion and its forces are only those within the cell. They relax too little within the cell for the phonons' energy to be told from noise, but by a classical estimate the band is 0.28 eV wide at half its height at 300 K. As it came, that energy is 25 meV, for a Huang–Rhys factor of 11.1, which is only for information. The two states' parabolas cross 13.9 eV up, which is the classical barrier to capture without light. Any error in HSE06's gap passes into these energies.", "At a charge of +3 and +2 at least one starting structure didn't settle, or rearranged the whole cell, and is left out. Where Co has a partly filled d or f shell, its levels are less sure, since r²SCAN misplaces such a shell. The spin isn't settled, since with four unpaired electrons the charge of +1 lies only about 0.07 eV higher than with none.", "The remaining notes are on the crystal's structure and ground state.", "Learned potentials relaxed some other structures of this formula and put them higher, and DFT didn't calculate them, so one may still be lower."]}, "run_times": {"this_property": ["Our DFT code, r²SCAN single point, 2 runs (7 atoms): 6 s (75 k-points) and 11 s (200 k-points) on 4 vCPUs (AMD EPYC).", "Our DFT code, r²SCAN single point with band energies, 2 runs (7 atoms, 75 k-points): 8 s (bands at 14 k-points) and 11 s (bands at 50 k-points) on 4 vCPUs (AMD EPYC).", "Our DFT code, HSE06 single point with band energies (7 atoms, 32 k-points, bands at 2 k-points): 21 s on 16 vCPUs (AMD EPYC).", "Our DFT code, r²SCAN single point with band energies (7 atoms, 147 k-points, bands at 4 k-points): 11 s on 4 vCPUs (AMD EPYC).", "Our DFT code, r²SCAN DFPT Γ-point phonons, permittivity and Born charges with their ground state (7 atoms, 75 k-points, further k-points of its own for the field's response): 26 s on 16 vCPUs (AMD EPYC).", "pydefect, finite-size charge corrections, 26 runs: 2 to 3 s each on 4 vCPUs, summing to 60 s.", "Its runs, timed or not, include those on the perfect crystal, and any on an element, but not those behind its hull of competing phases."]}}